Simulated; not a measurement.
{"series": "Ions by the loss of L from InMe2L (L neutral), in the gas", "what_changes": "the ligand L", "about": "These values are gathered from the members' own records, and the series may have further members that aren't given here. A pair of members is compared in the methods that have both. The methods disagree on it if two put it in opposite orders, each by more than any stated margin, and it's otherwise too close to tell if one is within that margin. Signs are counted likewise. A percentage is null where the mean size is within the margin. Agreement between methods doesn't show that they're right.", "quantities": [{"quantity": "the threshold at 0 K of dissociative ionisation, in eV", "methods_and_checks": ["A threshold is the least energy that an electron has to bring for the parts at rest, with no barrier or resonance calculated, and a negative one means that the step gives out energy. Single points in PySCF, in a triple-zeta basis with diffuse functions (quadruple zeta for CCSD(T)), on ωB97X-D3(BJ) structures, with a shared spin–orbit shift and, unless the value is vertical, zero-point energy. A member may never have been made. Each ion has the lowest form that any start reached. Other isomers weren't searched for, and may lie lower. The check that follows covers only the members that are marked as within it. On 16 measured thresholds of dissociative ionisation (of halomethanes, three hydrides and three carbonyls), ωB97M-V is off by a mean of 0.25 eV (2.1%), which passes the limit of 3% that was set beforehand, as do its trends."], "members": [{"member": "e⁻ + InMe2(PH3) → InMe2⁺ + PH3 + 2 e⁻ (L = PH3, phosphine)", "ωB97M-V": 6.02, "PBE0-D3(BJ)": 6.08, "r²SCAN-D4": 6.18, "B2GP-PLYP-D3(BJ)": 6.05, "CCSD(T)": 6.08}, {"member": "e⁻ + InMe2(AsH3) → InMe2⁺ + AsH3 + 2 e⁻ (L = AsH3, arsine)", "ωB97M-V": 5.97, "PBE0-D3(BJ)": 6.02, "r²SCAN-D4": 6.1, "B2GP-PLYP-D3(BJ)": 6.01, "CCSD(T)": 6.02}, {"member": "e⁻ + InMe2(NH3) → InMe2⁺ + NH3 + 2 e⁻ (L = NH3, ammine)", "ωB97M-V": 6.32, "PBE0-D3(BJ)": 6.3, "r²SCAN-D4": 6.43, "B2GP-PLYP-D3(BJ)": 6.27, "CCSD(T)": 6.37}, {"member": "e⁻ + InMe2(NMe3) → InMe2⁺ + NMe3 + 2 e⁻ (L = NMe3, trimethylamine)", "ωB97M-V": 6.5, "PBE0-D3(BJ)": 6.44, "r²SCAN-D4": 6.58, "B2GP-PLYP-D3(BJ)": 6.5, "CCSD(T)": 6.61}, {"member": "e⁻ + InMe2(OH2) → InMe2⁺ + H2O + 2 e⁻ (L = OH2, aqua)", "ωB97M-V": 6.12, "PBE0-D3(BJ)": 6.08, "r²SCAN-D4": 6.22, "B2GP-PLYP-D3(BJ)": 6.06, "CCSD(T)": 6.14}], "agreement": {"margin": 0.05, "all methods": {"on_each_member's_sign": {"agree": 5, "disagree": 0}, "on_each_pair's_order": {"agree": 7, "disagree": 0, "too_close_to_tell": 3}}, "PBE0-D3(BJ) against ωB97M-V": {"on_each_member's_sign": {"agree": 5, "disagree": 0}, "on_each_pair's_order": {"agree": 8, "disagree": 0, "too_close_to_tell": 2}, "mean_difference": -0.002, "mean_absolute_difference_as_percent_of_the_mean_size": 0.7, "mean_absolute_difference_in_changes_between_members_as_percent_of_their_mean_size": 24.3}, "r²SCAN-D4 against ωB97M-V": {"on_each_member's_sign": {"agree": 5, "disagree": 0}, "on_each_pair's_order": {"agree": 8, "disagree": 0, "too_close_to_tell": 2}, "mean_difference": 0.116, "mean_absolute_difference_as_percent_of_the_mean_size": 1.9, "mean_absolute_difference_in_changes_between_members_as_percent_of_their_mean_size": 14.0}, "B2GP-PLYP-D3(BJ) against ωB97M-V": {"on_each_member's_sign": {"agree": 5, "disagree": 0}, "on_each_pair's_order": {"agree": 7, "disagree": 0, "too_close_to_tell": 3}, "mean_difference": -0.008, "mean_absolute_difference_as_percent_of_the_mean_size": 0.6, "mean_absolute_difference_in_changes_between_members_as_percent_of_their_mean_size": 20.6}, "CCSD(T) against ωB97M-V": {"on_each_member's_sign": {"agree": 5, "disagree": 0}, "on_each_pair's_order": {"agree": 9, "disagree": 0, "too_close_to_tell": 1}, "mean_difference": 0.058, "mean_absolute_difference_as_percent_of_the_mean_size": 0.9, "mean_absolute_difference_in_changes_between_members_as_percent_of_their_mean_size": 14.0}}}, {"quantity": "the threshold at 0 K of dissociative attachment, with the electron on what remains, in eV", "methods_and_checks": ["A threshold is the least energy that an electron has to bring for the parts at rest, with no barrier or resonance calculated, and a negative one means that the step gives out energy. Single points in PySCF, in a triple-zeta basis with diffuse functions (quadruple zeta for CCSD(T)), on ωB97X-D3(BJ) structures, with a shared spin–orbit shift and, unless the value is vertical, zero-point energy. A member may never have been made. Each ion has the lowest form that any start reached. Other isomers weren't searched for, and may lie lower. Thresholds of attachment aren't checked against measurements."], "members": [{"member": "e⁻ + InMe2(PH3) → InMe2⁻ + PH3 (L = PH3, phosphine)", "ωB97M-V": -1.03, "PBE0-D3(BJ)": -0.88, "r²SCAN-D4": -0.89, "B2GP-PLYP-D3(BJ)": -0.97, "CCSD(T)": -1.09}, {"member": "e⁻ + InMe2(AsH3) → InMe2⁻ + AsH3 (L = AsH3, arsine)", "ωB97M-V": -1.07, "PBE0-D3(BJ)": -0.94, "r²SCAN-D4": -0.96, "B2GP-PLYP-D3(BJ)": -1.01, "CCSD(T)": -1.15}, {"member": "e⁻ + InMe2(NH3) → InMe2⁻ + NH3 (L = NH3, ammine)", "ωB97M-V": -0.73, "PBE0-D3(BJ)": -0.66, "r²SCAN-D4": -0.64, "B2GP-PLYP-D3(BJ)": -0.75, "CCSD(T)": -0.81}, {"member": "e⁻ + InMe2(NMe3) → InMe2⁻ + NMe3 (L = NMe3, trimethylamine)", "ωB97M-V": -0.55, "PBE0-D3(BJ)": -0.52, "r²SCAN-D4": -0.49, "B2GP-PLYP-D3(BJ)": -0.52, "CCSD(T)": -0.56}, {"member": "e⁻ + InMe2(OH2) → InMe2⁻ + H2O (L = OH2, aqua)", "ωB97M-V": -0.93, "PBE0-D3(BJ)": -0.89, "r²SCAN-D4": -0.84, "B2GP-PLYP-D3(BJ)": -0.96, "CCSD(T)": -1.03}], "agreement": {"margin": 0.05, "all methods": {"on_each_member's_sign": {"agree": 5, "disagree": 0}, "on_each_pair's_order": {"agree": 7, "disagree": 0, "too_close_to_tell": 3}}, "PBE0-D3(BJ) against ωB97M-V": {"on_each_member's_sign": {"agree": 5, "disagree": 0}, "on_each_pair's_order": {"agree": 7, "disagree": 0, "too_close_to_tell": 3}, "mean_difference": 0.084, "mean_absolute_difference_as_percent_of_the_mean_size": 9.7, "mean_absolute_difference_in_changes_between_members_as_percent_of_their_mean_size": 24.6}, "r²SCAN-D4 against ωB97M-V": {"on_each_member's_sign": {"agree": 5, "disagree": 0}, "on_each_pair's_order": {"agree": 8, "disagree": 0, "too_close_to_tell": 2}, "mean_difference": 0.098, "mean_absolute_difference_as_percent_of_the_mean_size": 11.4, "mean_absolute_difference_in_changes_between_members_as_percent_of_their_mean_size": 13.4}, "B2GP-PLYP-D3(BJ) against ωB97M-V": {"on_each_member's_sign": {"agree": 5, "disagree": 0}, "on_each_pair's_order": {"agree": 7, "disagree": 0, "too_close_to_tell": 3}, "mean_difference": 0.02, "mean_absolute_difference_as_percent_of_the_mean_size": 4.6, "mean_absolute_difference_in_changes_between_members_as_percent_of_their_mean_size": 19.4}, "CCSD(T) against ωB97M-V": {"on_each_member's_sign": {"agree": 5, "disagree": 0}, "on_each_pair's_order": {"agree": 9, "disagree": 0, "too_close_to_tell": 1}, "mean_difference": -0.066, "mean_absolute_difference_as_percent_of_the_mean_size": 7.7, "mean_absolute_difference_in_changes_between_members_as_percent_of_their_mean_size": 14.9}}}]}